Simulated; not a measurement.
{"series": "Responses to fields and strains: HfO2 with 2n Al on cation sites and n anion vacancies, in a cell of 32 formula units, with the dopants filling adjacent cation planes in turn, normal to the polar phase's c axis, stress-free", "what_changes": "the number n", "about": "These values are gathered from the members' own records, and the series may have further members that aren't given here. A pair of members is compared in the methods that have both. The methods disagree on it if two put it in opposite orders, each by more than any stated margin, and it's otherwise too close to tell if one is within that margin. Signs are counted likewise. A percentage is null where the mean size is within the margin. Agreement between methods doesn't show that they're right.", "quantities": [{"quantity": "the polar phase's mean static permittivity", "methods_and_checks": ["DFT, for one domain at 0 K, from structures that the learned potential PET-MAD proposed. Each functional has its own relaxations. Against measurements, the static permittivity of stress-free cells in r²SCAN+rVV10 had errors of −31 to +145% (8 values) in HfO2 and its alloys and −11 to +27% (6 values) in ZrO2 and its alloys."], "members": [{"member": "n = 0 (Hf32O64)", "r²SCAN+rVV10": 20.9, "r²SCAN": 21.6, "PBEsol": 22.3, "LDA": 21.1, "HSE06": 20.8}, {"member": "n = 1 (Hf30Al2O63)", "r²SCAN+rVV10": 21.2, "r²SCAN": 22.3, "PBEsol": 22.4, "LDA": 21.1, "HSE06": 21.3}, {"member": "n = 2 (Hf28Al4O62)", "r²SCAN+rVV10": 21.5, "r²SCAN": 22.2, "PBEsol": 22.9, "LDA": 21.8, "HSE06": 21.8}], "agreement": {"margin": 0.2, "all methods": {"on_each_member's_sign": {"agree": 3, "disagree": 0}, "on_each_pair's_order": {"agree": 1, "disagree": 0, "too_close_to_tell": 2}}, "r²SCAN against r²SCAN+rVV10": {"on_each_member's_sign": {"agree": 3, "disagree": 0}, "on_each_pair's_order": {"agree": 2, "disagree": 0, "too_close_to_tell": 1}, "mean_difference": 0.833, "mean_absolute_difference_as_percent_of_the_mean_size": 3.9, "mean_absolute_difference_in_changes_between_members_as_percent_of_their_mean_size": 66.7}, "PBEsol against r²SCAN+rVV10": {"on_each_member's_sign": {"agree": 3, "disagree": 0}, "on_each_pair's_order": {"agree": 2, "disagree": 0, "too_close_to_tell": 1}, "mean_difference": 1.33, "mean_absolute_difference_as_percent_of_the_mean_size": 6.3, "mean_absolute_difference_in_changes_between_members_as_percent_of_their_mean_size": 33.3}, "LDA against r²SCAN+rVV10": {"on_each_member's_sign": {"agree": 3, "disagree": 0}, "on_each_pair's_order": {"agree": 2, "disagree": 0, "too_close_to_tell": 1}, "mean_difference": 0.133, "mean_absolute_difference_as_percent_of_the_mean_size": 0.9, "mean_absolute_difference_in_changes_between_members_as_percent_of_their_mean_size": 66.7}, "HSE06 against r²SCAN+rVV10": {"on_each_member's_sign": {"agree": 3, "disagree": 0}, "on_each_pair's_order": {"agree": 3, "disagree": 0}, "mean_difference": 0.1, "mean_absolute_difference_as_percent_of_the_mean_size": 0.8, "mean_absolute_difference_in_changes_between_members_as_percent_of_their_mean_size": 66.7}}}, {"quantity": "the polar phase's e33, in C/m²", "methods_and_checks": ["DFT, for one domain at 0 K, from structures that the learned potential PET-MAD proposed. Each functional has its own relaxations. Signs are for an axis along the polarisation, as counted from the fluorite structure. This quantity wasn't checked against measurements in HfO2 or ZrO2."], "members": [{"member": "n = 0 (Hf32O64)", "r²SCAN+rVV10": -1.4, "r²SCAN": -1.27, "PBEsol": -1.34, "LDA": -1.47, "HSE06": -1.3}, {"member": "n = 1 (Hf30Al2O63)", "r²SCAN+rVV10": -1.42, "r²SCAN": -1.56, "PBEsol": -1.31, "LDA": -1.36, "HSE06": -1.5}, {"member": "n = 2 (Hf28Al4O62)", "r²SCAN": -1.1, "PBEsol": -1.13, "LDA": -1.09, "HSE06": -1.3}]}, {"quantity": "the polar phase's d33 with its plane clamped, in pm/V", "methods_and_checks": ["DFT, for one domain at 0 K, from structures that the learned potential PET-MAD proposed. Each functional has its own relaxations. Signs are for an axis along the polarisation, as counted from the fluorite structure. This quantity wasn't checked against measurements in HfO2 or ZrO2."], "members": [{"member": "n = 0 (Hf32O64)", "r²SCAN+rVV10": -3.42, "r²SCAN": -3.1, "PBEsol": -3.42, "LDA": -3.64, "HSE06": -3.11}, {"member": "n = 1 (Hf30Al2O63)", "r²SCAN+rVV10": -3.54, "r²SCAN": -4.15, "PBEsol": -3.39, "LDA": -3.37, "HSE06": -3.85}, {"member": "n = 2 (Hf28Al4O62)", "note": "Its own record lists a doubt. The polar phase's softest strain has a modulus of 38 GPa in r²SCAN+rVV10, 30 GPa in r²SCAN, 31 GPa in PBEsol, 51 GPa in LDA and 16 GPa in HSE06, so the constants d that involve it are uncertain.", "r²SCAN": -3.01, "PBEsol": -3.14, "LDA": -2.78, "HSE06": -4.63}]}, {"quantity": "the tetragonal phase's mean static permittivity", "methods_and_checks": ["DFT, for one domain at 0 K, from structures that the learned potential PET-MAD proposed. Each functional has its own relaxations. Against measurements, the static permittivity of stress-free cells in r²SCAN+rVV10 had errors of −31 to +145% (8 values) in HfO2 and its alloys and −11 to +27% (6 values) in ZrO2 and its alloys."], "members": [{"member": "n = 0 (Hf32O64)", "r²SCAN+rVV10": 79.6, "r²SCAN": 122.1, "PBEsol": 85.4, "LDA": 56.2, "HSE06": 81.3}, {"member": "n = 1 (Hf30Al2O63)", "note": "In every method the tetragonal cell has distorted with the cell's own period, and only 42% of the Hf and Zr that could have eight bonds keep them. That can halve its permittivity.", "r²SCAN+rVV10": 26.5, "r²SCAN": 27.7, "PBEsol": 28.2, "LDA": 26.7, "HSE06": 26.9}, {"member": "n = 2 (Hf28Al4O62)", "note": "In every method the tetragonal cell has distorted with the cell's own period, and only 33 to 67% of the Hf and Zr that could have eight bonds keep them. That can halve its permittivity.", "r²SCAN+rVV10": 25.2, "r²SCAN": 24.1, "PBEsol": 24.7, "LDA": 27.5, "HSE06": 23.8}], "agreement": {"margin": 0.6, "all methods": {"on_each_member's_sign": {"agree": 3, "disagree": 0}, "on_each_pair's_order": {"agree": 2, "disagree": 1}}, "r²SCAN against r²SCAN+rVV10": {"on_each_member's_sign": {"agree": 3, "disagree": 0}, "on_each_pair's_order": {"agree": 3, "disagree": 0}, "mean_difference": 14.2, "mean_absolute_difference_as_percent_of_the_mean_size": 34.1, "mean_absolute_difference_in_changes_between_members_as_percent_of_their_mean_size": 80.1}, "PBEsol against r²SCAN+rVV10": {"on_each_member's_sign": {"agree": 3, "disagree": 0}, "on_each_pair's_order": {"agree": 3, "disagree": 0}, "mean_difference": 2.33, "mean_absolute_difference_as_percent_of_the_mean_size": 6.1, "mean_absolute_difference_in_changes_between_members_as_percent_of_their_mean_size": 11.6}, "LDA against r²SCAN+rVV10": {"on_each_member's_sign": {"agree": 3, "disagree": 0}, "on_each_pair's_order": {"agree": 2, "disagree": 1}, "mean_difference": -6.97, "mean_absolute_difference_as_percent_of_the_mean_size": 19.7, "mean_absolute_difference_in_changes_between_members_as_percent_of_their_mean_size": 47.2}, "HSE06 against r²SCAN+rVV10": {"on_each_member's_sign": {"agree": 3, "disagree": 0}, "on_each_pair's_order": {"agree": 3, "disagree": 0}, "mean_difference": 0.233, "mean_absolute_difference_as_percent_of_the_mean_size": 2.7, "mean_absolute_difference_in_changes_between_members_as_percent_of_their_mean_size": 5.7}}}, {"quantity": "the monoclinic phase's mean static permittivity", "methods_and_checks": ["DFT, for one domain at 0 K, from structures that the learned potential PET-MAD proposed. Each functional has its own relaxations. Against measurements, the static permittivity of stress-free cells in r²SCAN+rVV10 had errors of −31 to +145% (8 values) in HfO2 and its alloys and −11 to +27% (6 values) in ZrO2 and its alloys."], "members": [{"member": "n = 0 (Hf32O64)", "r²SCAN+rVV10": 17.3, "r²SCAN": 17.6, "PBEsol": 18.2, "LDA": 17.5, "HSE06": 17.0}, {"member": "n = 1 (Hf30Al2O63)", "r²SCAN+rVV10": 17.6, "r²SCAN": 17.6, "PBEsol": 18.6, "LDA": 18.2, "HSE06": 16.9}, {"member": "n = 2 (Hf28Al4O62)", "r²SCAN+rVV10": 17.0, "r²SCAN": 17.4, "PBEsol": 17.8, "LDA": 17.0, "HSE06": 16.9}], "agreement": {"margin": 0.2, "all methods": {"on_each_member's_sign": {"agree": 3, "disagree": 0}, "on_each_pair's_order": {"agree": 0, "disagree": 0, "too_close_to_tell": 3}}, "r²SCAN against r²SCAN+rVV10": {"on_each_member's_sign": {"agree": 3, "disagree": 0}, "on_each_pair's_order": {"agree": 0, "disagree": 0, "too_close_to_tell": 3}, "mean_difference": 0.233, "mean_absolute_difference_as_percent_of_the_mean_size": 1.3, "mean_absolute_difference_in_changes_between_members_as_percent_of_their_mean_size": 66.7}, "PBEsol against r²SCAN+rVV10": {"on_each_member's_sign": {"agree": 3, "disagree": 0}, "on_each_pair's_order": {"agree": 3, "disagree": 0}, "mean_difference": 0.9, "mean_absolute_difference_as_percent_of_the_mean_size": 5.2, "mean_absolute_difference_in_changes_between_members_as_percent_of_their_mean_size": 33.3}, "LDA against r²SCAN+rVV10": {"on_each_member's_sign": {"agree": 3, "disagree": 0}, "on_each_pair's_order": {"agree": 3, "disagree": 0}, "mean_difference": 0.267, "mean_absolute_difference_as_percent_of_the_mean_size": 1.5, "mean_absolute_difference_in_changes_between_members_as_percent_of_their_mean_size": 100.0}, "HSE06 against r²SCAN+rVV10": {"on_each_member's_sign": {"agree": 3, "disagree": 0}, "on_each_pair's_order": {"agree": 0, "disagree": 0, "too_close_to_tell": 3}, "mean_difference": -0.367, "mean_absolute_difference_as_percent_of_the_mean_size": 2.1, "mean_absolute_difference_in_changes_between_members_as_percent_of_their_mean_size": 100.0}}}]}